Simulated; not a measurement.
{"material": "amorphous ZrO₂ on monolayer MoTe₂", "family": "amorphous insulators on monolayer channels", "design": {"channel": "MoTe2", "host": "Zr", "guest": "Zr", "share": 0.4, "nitrogen": 0}, "what": "one periodic stack of amorphous ZrO₂ and monolayer MoTe₂, with two interfaces", "formula": "Mo12Zr45H8O94Te24", "method": "A stack is periodic, with one perfect trigonal prismatic sheet of 12 formula units between the two faces of a film of the insulator. The film was melted and quenched alone by the learned potential PET-MAD, with every mass set to 25 u, and four hydrogens on each face, which extra anions balance (two H₂O in an oxide). Restraints kept it within 21 Å, the anions apart, and each hydrogen on an anion near its face. That potential, with D3's dispersion, laid the sheet on the film and set the stack's height. Then r²SCAN+rVV10 relaxed its atoms for up to about eight steps at Γ, and r²SCAN at one other k-point lined up the sheet and the film's middle by the potentials at their atoms. The insulator's edges are medians over 6 cells of the glass alone, which PET-MAD quenched and r²SCAN relaxed. They are from PBE0 with 1/ε∞ of exact exchange, in one snapshot of PET-MAD's zero-point and 300 K vibrations. The sheet is cut from the 2H crystal, as r²SCAN+rVV10 relaxes that. Its edges are the free sheet's in HSE06, each moved as spin–orbit coupling moves r²SCAN's. The code is our DFT code, but for the crystal, the spin–orbit shifts and the glass's ε∞, which are VASP's.", "check_against_measurements": {"summary": "This method failed its check, against 20 barriers for holes by photoemission on MoS₂ and WS₂ of one or more layers. A change of insulator was 1.31 eV off (root mean square), where 0.5 was allowed and predicting no change gives 1.28. The values were 1.0 eV off, and the worst, one each of TiO₂ and ZnO, 2.5 eV. Three changes of channel on silica were 0.95 eV off, against 0.57. Six conduction edges by internal photoemission were from 0.4 eV too low to 1.4 eV too high. These figures are from before hydrogen was tethered to the anions in the melt. The channel's gap, which the barrier for electrons subtracts, is unchecked, as are the density, the permittivity and the bonds.", "properties": {}}, "caveats": ["The barriers rest on the dipoles of the film's faces, which the potential and the assumed amount of hydrogen set, and the standard errors leave that out. The potential feels no long-range field, and nothing keeps a film unpolarised. So a stack's barriers are for the film's middle, between faces whose own can differ by 2 eV. An insulator that is grown on a sheet may meet it quite differently, and its screening of the sheet's gap isn't included.", "A stack has a gap if r²SCAN gives it over 0.3 eV at its one k-point. The others are averaged in, and the mean is unsound if they are the majority.", "By our own rule, a cell is partly crystallised if its cations' strongest Bragg peak is over half a perfect crystal's. Glassy ones have 0.15 to 0.4 of it, and some lie between.", "The hybrid's gaps of these glasses can miss those of real films by about 2 eV either way. Silica's is 9.9 eV against a measured 8.9 (Afanas'ev and Stesmans, 2000).", "The quick quench leaves defects in some films, such as molecules of water, or silicon with under four anions."], "this_stack": {"electron_barrier_ev": 1.246, "hole_barrier_ev": 2.829, "r2scan_gap_at_one_k_point_ev": 1.521}, "mean_of_all_stacks": {"electron_barrier_ev": 1.382, "hole_barrier_ev": 2.693, "percent_with_a_gap": 100.0}, "partly_crystallised": false, "strongest_bragg_peak_of_the_cations": 0.308, "closest_pair_across_without_hydrogen": {"atoms": "Te–O", "angstrom": 2.99}, "hydrogens_on_no_anion": 0, "oxygens_with_two_or_more_hydrogens": 0, "quench_ps": 13.8, "structure_from_learned_potential": {"lattice_angstrom": [[12.271, 0.0, 0.0], [-6.135, 10.627, 0.0], [0.0, 0.0, 24.244]], "sites_fractional": [["Mo", 0.1793, 0.6553, 0.0695], ["Te", 0.8461, 0.3221, 0.9944], ["Te", 0.8463, 0.3209, 0.1426], ["Mo", 0.3459, 0.9883, 0.069], ["Te", 0.0128, 0.655, 0.9952], ["Te", 0.0121, 0.656, 0.1432], ["Mo", 0.1797, 0.1555, 0.0679], ["Te", 0.8447, 0.819, 0.9948], ["Te", 0.8488, 0.8255, 0.1441], ["Mo", 0.3466, 0.4885, 0.0703], ["Te", 0.0124, 0.1555, 0.9938], ["Te", 0.0111, 0.1533, 0.1406], ["Mo", 0.5131, 0.8221, 0.0702], ["Te", 0.1817, 0.4907, 0.9955], ["Te", 0.1788, 0.4881, 0.1435], ["Mo", 0.513, 0.3213, 0.0683], ["Te", 0.1794, 0.9878, 0.9944], ["Te", 0.1799, 0.9903, 0.1429], ["Mo", 0.6822, 0.656, 0.0722], ["Te", 0.3465, 0.3238, 0.9946], ["Te", 0.347, 0.3201, 0.142], ["Mo", 0.8451, 0.9874, 0.0677], ["Te", 0.5171, 0.6552, 0.9987], ["Te", 0.5131, 0.6552, 0.1452], ["Mo", 0.6795, 0.1551, 0.0685], ["Te", 0.3465, 0.8207, 0.9953], ["Te", 0.3457, 0.8223, 0.1432], ["Mo", 0.8463, 0.4879, 0.0695], ["Te", 0.5117, 0.1537, 0.9945], ["Te", 0.5131, 0.1551, 0.1424], ["Mo", 0.0127, 0.8228, 0.0691], ["Te", 0.6805, 0.4911, 0.9969], ["Te", 0.6784, 0.4849, 0.144], ["Mo", 0.0132, 0.3225, 0.0683], ["Te", 0.6774, 0.9869, 0.9941], ["Te", 0.6809, 0.9897, 0.1427], ["Zr", 0.4679, 0.0275, 0.4027], ["O", 0.6663, 0.3553, 0.779], ["Zr", 0.5856, 0.8934, 0.7815], ["O", 0.3734, 0.5361, 0.7797], ["O", 0.5782, 0.9729, 0.4523], ["Zr", 0.6039, 0.5777, 0.3177], ["O", 0.6471, 0.7555, 0.3399], ["O", 0.1502, 0.6443, 0.8681], ["Zr", 0.9792, 0.6891, 0.6132], ["Zr", 0.1422, 0.2739, 0.451], ["Zr", 0.5437, 0.8901, 0.6379], ["Zr", 0.5895, 0.0714, 0.5292], ["Zr", 0.3176, 0.8109, 0.727], ["O", 0.7643, 0.0171, 0.7602], ["O", 0.7732, 0.145, 0.509], ["O", 0.3115, 0.4473, 0.4532], ["O", 0.4757, 0.1895, 0.7034], ["O", 0.073, 0.8592, 0.6569], ["Zr", 0.0609, 0.4534, 0.6961], ["O", 0.106, 0.4938, 0.4372], ["Zr", 0.2927, 0.1182, 0.742], ["O", 0.0445, 0.5515, 0.6227], ["O", 0.5142, 0.9796, 0.7285], ["O", 0.6903, 0.4238, 0.3328], ["O", 0.8939, 0.139, 0.8484], ["Zr", 0.2545, 0.9724, 0.6238], ["O", 0.8938, 0.8074, 0.5966], ["O", 0.0627, 0.7077, 0.4652], ["O", 0.6581, 0.1913, 0.4055], ["O", 0.9497, 0.0607, 0.6929], ["O", 0.3136, 0.2977, 0.7348], ["O", 0.8819, 0.9051, 0.8413], ["O", 0.9667, 0.277, 0.7426], ["O", 0.4202, 0.1224, 0.5957], ["O", 0.107, 0.9985, 0.77], ["O", 0.6198, 0.5432, 0.5454], ["O", 0.4381, 0.178, 0.3818], ["O", 0.0798, 0.2728, 0.5269], ["O", 0.9668, 0.2097, 0.4189], ["O", 0.3588, 0.8694, 0.6382], ["Zr", 0.5295, 0.619, 0.7293], ["Zr", 0.7003, 0.4302, 0.536], ["Zr", 0.953, 0.526, 0.4593], ["O", 0.5044, 0.777, 0.7119], ["O", 0.6368, 0.2559, 0.5538], ["O", 0.7549, 0.4512, 0.4562], ["Zr", 0.507, 0.5149, 0.4677], ["O", 0.3135, 0.7737, 0.4986], ["O", 0.1092, 0.2085, 0.8062], ["O", 0.866, 0.6051, 0.5449], ["O", 0.6527, 0.5565, 0.7574], ["O", 0.7349, 0.9664, 0.648], ["O", 0.2289, 0.1644, 0.4621], ["Zr", 0.8563, 0.5787, 0.3184], ["Zr", 0.5683, 0.1581, 0.7695], ["O", 0.6757, 0.6948, 0.4583], ["O", 0.4217, 0.5715, 0.3111], ["O", 0.2823, 0.6691, 0.377], ["O", 0.1592, 0.7818, 0.5782], ["O", 0.1982, 0.541, 0.5441], ["Zr", 0.5924, 0.2199, 0.6404], ["O", 0.1377, 0.7334, 0.7613], ["O", 0.6574, 0.7122, 0.6625], ["Zr", 0.03, 0.3776, 0.568], ["O", 0.1782, 0.2808, 0.2406], ["Zr", 0.783, 0.1188, 0.4323], ["O", 0.4301, 0.6673, 0.889], ["O", 0.8409, 0.6881, 0.371], ["O", 0.1255, 0.5037, 0.7782], ["O", 0.9136, 0.4123, 0.524], ["O", 0.9157, 0.6773, 0.7994], ["Zr", 0.836, 0.8777, 0.6596], ["O", 0.0346, 0.9775, 0.3724], ["Zr", 0.6072, 0.4259, 0.8418], ["O", 0.1642, 0.3851, 0.6462], ["O", 0.7657, 0.9412, 0.4329], ["Zr", 0.2911, 0.609, 0.4662], ["Zr", 0.4739, 0.7454, 0.3489], ["Zr", 0.2461, 0.6781, 0.602], ["O", 0.6147, 0.0763, 0.6155], ["O", 0.5447, 0.4783, 0.391], ["O", 0.7513, 0.6176, 0.268], ["Zr", 0.2159, 0.8626, 0.488], ["Zr", 0.2841, 0.3703, 0.306], ["Zr", 0.015, 0.3216, 0.8242], ["O", 0.2369, 0.1243, 0.6579], ["O", 0.4266, 0.3607, 0.8536], ["O", 0.8921, 0.6554, 0.6858], ["O", 0.9221, 0.4815, 0.7329], ["Zr", 0.7633, 0.4843, 0.7152], ["O", 0.6243, 0.7495, 0.7939], ["Zr", 0.5341, 0.6235, 0.5964], ["O", 0.4648, 0.406, 0.2764], ["O", 0.9193, 0.4049, 0.8481], ["Zr", 0.29, 0.3579, 0.8113], ["O", 0.93, 0.8506, 0.4723], ["O", 0.6653, 0.333, 0.8898], ["Zr", 0.1143, 0.539, 0.352], ["O", 0.2315, 0.6405, 0.6854], ["O", 0.9341, 0.4991, 0.3754], ["Zr", 0.0435, 0.8233, 0.7387], ["O", 0.1511, 0.4255, 0.3146], ["O", 0.4094, 0.1299, 0.8034], ["Zr", 0.6056, 0.823, 0.486], ["O", 0.6878, 0.7924, 0.5569], ["O", 0.4268, 0.7013, 0.6124], ["O", 0.8714, 0.8395, 0.7374], ["O", 0.4757, 0.7086, 0.4278], ["O", 0.7062, 0.2157, 0.7053], ["Zr", 0.9519, 0.0386, 0.7826], ["Zr", 0.8624, 0.8528, 0.4002], ["Zr", 0.3591, 0.1812, 0.5239], ["O", 0.606, 0.0498, 0.8329], ["O", 0.2637, 0.9489, 0.411], ["Zr", 0.283, 0.6144, 0.839], ["O", 0.9231, 0.2959, 0.6373], ["Zr", 0.0115, 0.5778, 0.8124], ["Zr", 0.2223, 0.0915, 0.3791], ["O", 0.2175, 0.2634, 0.3724], ["O", 0.6986, 0.4172, 0.6381], ["O", 0.4827, 0.914, 0.3461], ["O", 0.4606, 0.6266, 0.5184], ["O", 0.4445, 0.4931, 0.6598], ["Zr", 0.282, 0.3153, 0.6485], ["O", 0.1937, 0.419, 0.8609], ["O", 0.5167, 0.3453, 0.4825], ["Zr", 0.6048, 0.333, 0.4011], ["Zr", 0.8035, 0.7334, 0.524], ["O", 0.6957, 0.5983, 0.8712], ["O", 0.5509, 0.8958, 0.5516], ["O", 0.3838, 0.7874, 0.8002], ["O", 0.3452, 0.3066, 0.5728], ["O", 0.2146, 0.9966, 0.541], ["O", 0.2706, 0.146, 0.2981], ["O", 0.436, 0.0631, 0.4878], ["Zr", 0.7814, 0.7327, 0.8144], ["Zr", 0.832, 0.1455, 0.6883], ["O", 0.2649, 0.9459, 0.7148], ["O", 0.0442, 0.6215, 0.2895], ["H", 0.0817, 0.6573, 0.2543], ["H", 0.1044, 0.2893, 0.2416], ["H", 0.2047, 0.1171, 0.2709], ["H", 0.4767, 0.3344, 0.2726], ["H", 0.4999, 0.6551, 0.8808], ["H", 0.5558, 0.0396, 0.8652], ["H", 0.7479, 0.3454, 0.8802], ["H", 0.8041, 0.1061, 0.8504]]}, "structure_after_r2scan": {"lattice_angstrom": [[12.271, 0.0, 0.0], [-6.135, 10.627, 0.0], [0.0, 0.0, 24.244]], "sites_fractional": [["Mo", 0.155, 0.5995, 0.0678], ["Te", 0.8216, 0.2633, 0.9927], ["Te", 0.8197, 0.2643, 0.1415], ["Mo", 0.3195, 0.93, 0.0683], ["Te", 0.9876, 0.5989, 0.9933], ["Te", 0.9851, 0.5976, 0.1402], ["Mo", 0.1549, 0.0972, 0.0683], ["Te", 0.8206, 0.7651, 0.993], ["Te", 0.8227, 0.7673, 0.1427], ["Mo", 0.3201, 0.4285, 0.0696], ["Te", 0.9881, 0.0983, 0.9939], ["Te", 0.9861, 0.0968, 0.1412], ["Mo", 0.4871, 0.7642, 0.0687], ["Te", 0.1556, 0.4325, 0.9947], ["Te", 0.154, 0.4332, 0.1423], ["Mo", 0.4877, 0.2642, 0.0663], ["Te", 0.1545, 0.9316, 0.9932], ["Te", 0.1535, 0.9307, 0.1427], ["Mo", 0.6582, 0.5987, 0.0691], ["Te", 0.3184, 0.2635, 0.9936], ["Te", 0.324, 0.2621, 0.142], ["Mo", 0.8193, 0.9302, 0.0673], ["Te", 0.4887, 0.595, 0.9969], ["Te", 0.4895, 0.5975, 0.1431], ["Mo", 0.6548, 0.0971, 0.0671], ["Te", 0.3217, 0.7654, 0.9941], ["Te", 0.3203, 0.7644, 0.1429], ["Mo", 0.8186, 0.4289, 0.0664], ["Te", 0.4861, 0.0951, 0.9931], ["Te", 0.4883, 0.0983, 0.1412], ["Mo", 0.987, 0.7667, 0.0674], ["Te", 0.6528, 0.433, 0.9927], ["Te", 0.654, 0.4287, 0.1418], ["Mo", 0.9873, 0.2657, 0.0681], ["Te", 0.6521, 0.9285, 0.9929], ["Te", 0.6543, 0.9315, 0.1421], ["Zr", 0.4758, 0.0432, 0.4035], ["O", 0.6592, 0.3897, 0.7807], ["Zr", 0.594, 0.9119, 0.7856], ["O", 0.3827, 0.5505, 0.7802], ["O", 0.5853, 0.9922, 0.4536], ["Zr", 0.597, 0.582, 0.3159], ["O", 0.6445, 0.7612, 0.3397], ["O", 0.1583, 0.6584, 0.8681], ["Zr", 0.9903, 0.7116, 0.6118], ["Zr", 0.1491, 0.2845, 0.4501], ["Zr", 0.5595, 0.9014, 0.6361], ["Zr", 0.5975, 0.089, 0.5315], ["Zr", 0.3311, 0.8311, 0.7285], ["O", 0.7693, 0.0288, 0.7578], ["O", 0.7806, 0.1615, 0.5097], ["O", 0.3137, 0.461, 0.4503], ["O", 0.4856, 0.2055, 0.7078], ["O", 0.0806, 0.8827, 0.655], ["Zr", 0.0683, 0.4731, 0.6964], ["O", 0.1073, 0.5155, 0.4376], ["Zr", 0.3033, 0.136, 0.7432], ["O", 0.0538, 0.5697, 0.6226], ["O", 0.5164, 0.0031, 0.7405], ["O", 0.6933, 0.4393, 0.3338], ["O", 0.8999, 0.156, 0.8451], ["Zr", 0.2677, 0.9911, 0.6258], ["O", 0.8955, 0.8203, 0.5961], ["O", 0.0704, 0.7302, 0.4683], ["O", 0.667, 0.2092, 0.4065], ["O", 0.9602, 0.0806, 0.6939], ["O", 0.3219, 0.3142, 0.7357], ["O", 0.8855, 0.9146, 0.8394], ["O", 0.9771, 0.2964, 0.7417], ["O", 0.4312, 0.1413, 0.5975], ["O", 0.116, 0.0144, 0.7701], ["O", 0.627, 0.5581, 0.5456], ["O", 0.4459, 0.1927, 0.3829], ["O", 0.0871, 0.2933, 0.5245], ["O", 0.9732, 0.2221, 0.4184], ["O", 0.3744, 0.8874, 0.6403], ["Zr", 0.5361, 0.6421, 0.7282], ["Zr", 0.7085, 0.4439, 0.5388], ["Zr", 0.9571, 0.5486, 0.461], ["O", 0.5099, 0.8019, 0.7129], ["O", 0.6486, 0.2712, 0.5577], ["O", 0.7587, 0.4674, 0.4582], ["Zr", 0.5104, 0.5278, 0.4673], ["O", 0.3234, 0.7905, 0.4974], ["O", 0.1188, 0.2247, 0.8063], ["O", 0.8732, 0.6209, 0.5447], ["O", 0.6764, 0.6031, 0.7441], ["O", 0.7528, 0.993, 0.6441], ["O", 0.2362, 0.18, 0.4639], ["Zr", 0.8582, 0.5946, 0.3164], ["Zr", 0.5803, 0.1817, 0.7798], ["O", 0.678, 0.7063, 0.4572], ["O", 0.42, 0.5842, 0.3092], ["O", 0.2853, 0.6796, 0.3755], ["O", 0.1735, 0.8023, 0.5801], ["O", 0.2039, 0.5589, 0.5438], ["Zr", 0.6015, 0.2342, 0.6457], ["O", 0.1481, 0.7508, 0.7612], ["O", 0.6569, 0.7452, 0.6587], ["Zr", 0.0353, 0.3952, 0.5679], ["O", 0.1847, 0.2716, 0.2443], ["Zr", 0.7896, 0.1355, 0.4327], ["O", 0.4418, 0.6862, 0.8899], ["O", 0.8525, 0.708, 0.3695], ["O", 0.1344, 0.5209, 0.7786], ["O", 0.9177, 0.4307, 0.5246], ["O", 0.9263, 0.6957, 0.7966], ["Zr", 0.8482, 0.9003, 0.6596], ["O", 0.0371, 0.9949, 0.3763], ["Zr", 0.6122, 0.4189, 0.857], ["O", 0.1712, 0.4031, 0.6458], ["O", 0.7671, 0.9549, 0.4322], ["Zr", 0.2937, 0.6231, 0.4657], ["Zr", 0.4767, 0.7595, 0.3473], ["Zr", 0.2556, 0.6946, 0.6038], ["O", 0.6207, 0.0889, 0.6194], ["O", 0.5463, 0.49, 0.3914], ["O", 0.7449, 0.6258, 0.2678], ["Zr", 0.2271, 0.8812, 0.4903], ["Zr", 0.2764, 0.3883, 0.3062], ["Zr", 0.026, 0.3386, 0.8234], ["O", 0.25, 0.1437, 0.6591], ["O", 0.437, 0.378, 0.8578], ["O", 0.9076, 0.6739, 0.6843], ["O", 0.929, 0.4988, 0.7337], ["Zr", 0.7706, 0.5072, 0.7164], ["O", 0.6279, 0.764, 0.7953], ["Zr", 0.5391, 0.6365, 0.5951], ["O", 0.4533, 0.4074, 0.2785], ["O", 0.927, 0.4192, 0.8466], ["Zr", 0.3018, 0.374, 0.8129], ["O", 0.9304, 0.8645, 0.473], ["O", 0.656, 0.2791, 0.8719], ["Zr", 0.1135, 0.5557, 0.352], ["O", 0.2408, 0.6575, 0.6864], ["O", 0.9372, 0.5225, 0.3771], ["Zr", 0.0544, 0.8406, 0.7372], ["O", 0.1404, 0.4327, 0.3159], ["O", 0.4161, 0.1496, 0.8074], ["Zr", 0.6083, 0.8376, 0.4843], ["O", 0.6896, 0.8058, 0.5542], ["O", 0.4324, 0.7142, 0.6116], ["O", 0.8812, 0.8579, 0.7361], ["O", 0.4783, 0.7238, 0.4269], ["O", 0.715, 0.2341, 0.7121], ["Zr", 0.9606, 0.0527, 0.7831], ["Zr", 0.8655, 0.8671, 0.4002], ["Zr", 0.3658, 0.1988, 0.5254], ["O", 0.627, 0.0625, 0.8384], ["O", 0.2729, 0.9619, 0.4127], ["Zr", 0.2929, 0.63, 0.8407], ["O", 0.9273, 0.3134, 0.6368], ["Zr", 0.0205, 0.5951, 0.8123], ["Zr", 0.2268, 0.0966, 0.3782], ["O", 0.2268, 0.2703, 0.3687], ["O", 0.7041, 0.4323, 0.6407], ["O", 0.4892, 0.9295, 0.3473], ["O", 0.463, 0.6377, 0.5174], ["O", 0.4527, 0.5117, 0.6601], ["Zr", 0.2895, 0.3334, 0.6501], ["O", 0.2043, 0.4348, 0.8606], ["O", 0.5227, 0.3585, 0.4841], ["Zr", 0.6108, 0.3482, 0.4022], ["Zr", 0.8051, 0.7455, 0.5237], ["O", 0.7117, 0.5991, 0.8663], ["O", 0.5584, 0.912, 0.5511], ["O", 0.3905, 0.7997, 0.8015], ["O", 0.3524, 0.3255, 0.5736], ["O", 0.224, 0.0147, 0.5431], ["O", 0.2586, 0.097, 0.2987], ["O", 0.4436, 0.0797, 0.4896], ["Zr", 0.7853, 0.7422, 0.8109], ["Zr", 0.8398, 0.165, 0.6894], ["O", 0.2714, 0.9622, 0.7149], ["O", 0.0432, 0.6316, 0.2879], ["H", 0.0731, 0.6534, 0.2504], ["H", 0.0963, 0.2438, 0.2408], ["H", 0.2149, 0.1112, 0.269], ["H", 0.4648, 0.3359, 0.2729], ["H", 0.51, 0.6699, 0.8841], ["H", 0.5884, 0.0611, 0.8732], ["H", 0.747, 0.3117, 0.8712], ["H", 0.8107, 0.1293, 0.8468]]}, "definitions": "The barrier for holes is the channel's valence edge less the insulator's, and that for electrons is the insulator's conduction edge less the channel's. By our own rule, the glass's valence edge passes over one filled level for every 20 anions, which in oxides usually puts it 0.2 to 0.7 eV under the highest, and with nitrogen can put it further. Its conduction edge passes over up to as many empty levels that are spread over fewer than ten atoms.", "run_times": ["r²SCAN and HSE06 on the channel in our DFT code, 2 runs (3 to 12 atoms): 17 to 235 s each on 16 vCPUs (AMD EPYC, Intel Xeon).", "melt, quench and vibrations of the glass with PET-MAD, 6 runs (99 atoms): 888 to 1,535 s each on 4 vCPUs (AMD EPYC, Intel Xeon).", "r²SCAN relaxation of the glass in our DFT code, 6 runs (99 atoms): 70 to 394 s each on 16 vCPUs (AMD EPYC, Intel Xeon).", "levels of the glass in our DFT code, once with HSE06 and twice with dielectric-dependent PBE0, 6 runs (99 atoms): 195 to 486 s each on 16 vCPUs (AMD EPYC, Intel Xeon).", "melt and quench of the film with PET-MAD, 16 runs (147 atoms): 2,416 to 3,222 s each on 4 vCPUs (AMD EPYC).", "relaxation of the sheet on the film with PET-MAD and D3, 16 runs (183 atoms): 358 to 767 s each on 4 vCPUs (AMD EPYC).", "r²SCAN+rVV10 relaxation of the stack in our DFT code, 16 runs (183 atoms): 97 to 179 s each on 16 vCPUs (AMD EPYC)."]}